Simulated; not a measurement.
{"formula": "Ga2BiP", "space_group": "I-42d", "property": "refractive index and optical absorption", "method": {"name": "r²SCAN+rVV10 by independent particles, moved to HSE06's gap, without excitons, local fields, phonons or spin–orbit coupling", "program": "dft", "known_error": "In our test on PbTe, whose gap spin–orbit coupling nearly closes, this method falsely made it a solar cell of 28% efficiency."}, "notes": ["The onsets share the error of HSE06's gap. In our tests on 56 compounds of Tl, Pb or Bi, HSE06 without spin–orbit coupling missed the measured gap by 0.5 eV on average, and was usually too wide.", "The remaining notes are on the crystal's structure and ground state.", "Without spin–orbit coupling, the gap in r²SCAN+rVV10 of a compound of Pb, Bi or Po can be far wider than the real one, as it is in PbTe and Bi₂Te₃.", "With spin–orbit coupling a gap in r²SCAN+rVV10 is usually too narrow, so it needn't be nearer the real one than the gap without."], "caution": "Some of these results are doubtful; see the notes after them.", "values": {"refractive_index_at_long_wavelengths": 3.87, "electronic_permittivity": 15.0, "refractive_index_at_589_nm": 5.16, "refractive_index_at_589_nm_by_polarisation": {"across c": 5.29, "along c": 4.98}, "birefringence_at_long_wavelengths": 0.018, "birefringence_at_589_nm": 0.309, "abbe_number": null, "onset_of_direct_absorption_at_1_per_μm_eV": 0.76, "onset_above_band_gap_eV": 0.21, "onset_of_direct_absorption_at_10_per_μm_eV": 1.86, "direct_absorption_at_589_nm_per_μm": 31, "efficiency_of_an_ideal_solar_cell_0.5_μm_thick_by_direct_absorption_percent": 14.7}, "structure": {"cell": {"a": 5.877, "c": 11.577}, "sites": [["Ga", "8d", 0.298, 0.25, 0.125], ["Bi", "4a", 0, 0, 0], ["P", "4b", 0, 0, 0.5]], "relaxed_in": "r²SCAN+rVV10", "starting_structure": "a calculated one from the Alexandria database"}, "ground_state": {"method": "r²SCAN+rVV10", "program": "dft", "energy_above_hull_meV_per_atom": 57, "magnetic_order": "none"}, "notes_on_the_results": {"notes": ["Spin–orbit coupling takes much of HSE06's gap, so this spectrum, which lacks it, may be far from the real one.", "Every transition is moved up by 0.31 eV, which makes the least direct gap 0.55 eV, as in HSE06. That is also its band gap.", "The transition across r²SCAN+rVV10's least direct gap, at Γ, is allowed: its Kane energy 2|p|²/m is 5.51 eV, as a mean over polarisations (0.00 across c and 17 along c).", "Some polarisation reaches 1 per μm at 0.61 eV, and at 0.81 eV all of them do, a spread of 0.21 eV. By axis, it is first reached at 0.81 eV across c and 0.61 eV along c.", "Up to 8 eV, the mean ε₂, smoothed, has peaks of 18 at 2.3 eV and 20 at 4.0 eV.", "Light of 589 nm lies above the direct gap, so the index there is the real part of a complex one, which we haven't tested and which can change fast with the wavelength. The mean index doesn't rise from 656 nm to 486, where it is 4.89 and 4.24, so it has no Abbe number.", "Sunlight (AM1.5G) offers 64.9 mA/cm² above the band gap of 0.55 eV, of which a film 500 nm thick on a mirror, with no reflection at its front, absorbs 56.5. With only the radiative loss of a perfect absorber with that gap, a film's efficiency would be 14.7%. That is as uncertain as the absorption near the edge.", "The shift exceeds the gap that it corrects, so the strength of the absorption near the edge is uncertain. If p, d or f levels of Bi form a band edge, spin–orbit coupling mixes them, which can shrink the spread between polarisations.", "Spin–orbit coupling, which is left out, narrows the least direct gap by 0.29 eV, and may move the onsets by as much. A solar cell's efficiency could be far from this one.", "Spin–orbit coupling may invert these bands, which would make this spectrum's edge false."]}, "run_times": {"this_property": ["HSE06 single point with band energies, 2 runs (8 atoms, 75 k-points): 24 s (bands at 2 k-points) and 36 s (bands at 3 k-points) on 16 vCPUs.", "r²SCAN+rVV10 single point with independent-particle optics, 2 runs (8 atoms, 144 k-points): 27 s (1 k-point for the optics, 11 empty bands) and 5.1 min (37 empty bands) on 4 vCPUs.", "Together these used 38 vCPU-minutes."]}}